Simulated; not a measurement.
{"formula": "Mg3Si2O5(OH)4", "space_group": "P31m", "property": "refractive index and optical absorption", "method": {"name": "r²SCAN+rVV10 by independent particles, moved to HSE06's gap, without excitons, local fields, phonons or spin–orbit coupling", "program": "dft", "known_error": "In our tests on 54 crystals with direct gaps over 1.2 eV, it missed the refractive index measured below the gap by 3% on average, while Abbe numbers were about a quarter too high, and absorption near the edge was often only half the measured."}, "notes": ["Local fields would lower the index and the absorption most for light polarised perpendicular to its layers. In our tests on four layered semiconductors, that index less the one within the layers was 0.2 to 0.6 too high, so a large birefringence may be half the real one, and a small one many times too small or of the wrong sign.", "The onsets share the error of HSE06's gap. In our tests on 19 crystals other than halides to which it gave over 6 eV, HSE06 missed the measured gap, mostly an edge of absorption, by 0.65 eV on average, and was usually too narrow.", "The remaining notes are on the crystal's structure and ground state.", "The gap in r²SCAN+rVV10 is typically 20 to 30% too narrow, by our tests."], "structure": {"cell": {"a": 5.302, "c": 7.216}, "sites": [["Mg", "3c", 0.3316, 0, 0], ["H", "1a", 0, 0, 0.2891], ["H", "3c", 0.6527, 0, 0.7329], ["Si", "2b", "1/3", "2/3", 0.3837], ["O", "1a", 0, 0, 0.1562], ["O", "2b", "1/3", "2/3", 0.1629], ["O", "3c", 0.5076, 0, 0.4675], ["O", "3c", 0.6656, 0, 0.8657]], "relaxed_in": "r²SCAN+rVV10", "starting_structure": "a measured one from the Crystallography Open Database"}, "values": {"refractive_index_at_long_wavelengths": 1.54, "electronic_permittivity": 2.38, "refractive_index_at_589_nm": 1.55, "refractive_index_at_589_nm_by_polarisation": {"across c": 1.54, "along c": 1.57}, "birefringence_at_long_wavelengths": 0.029, "birefringence_at_589_nm": 0.029, "abbe_number": 82, "onset_of_direct_absorption_at_1_per_μm_eV": 6.32, "onset_above_band_gap_eV": 0.04, "onset_of_direct_absorption_at_10_per_μm_eV": 8.76, "direct_absorption_at_589_nm_per_μm": 0, "efficiency_of_an_ideal_solar_cell_0.5_μm_thick_by_direct_absorption_percent": 0.0}, "measured": ["Measured on Mg3Si2O5(OH)4 (antigorite): refractive index 1.57 (single crystal, at 589 nm, mean index).", "Measured on Mg3Si2O5(OH)4 (antigorite): refractive index 1.56 (at 589 nm).", "Measured on Mg3Si2O5(OH)4 (serpentine): refractive index 1.56 (at 589 nm, single value for birefringent mineral).", "Measured on Mg3Si2O5(OH)4 (chrysotile): refractive index 1.55 (at 589 nm, single listed index).", "Measured on Mg3Si2O5(OH)4 (antigorite): refractive index 1.57 (single crystal, at 589 nm, mean refractive index).", "Measured on Mg3Si2O5(OH)4 (antigorite): refractive index 1.57 (at 589 nm, single value for birefringent crystal).", "Measured on Mg3Si2O5(OH)4 (serpentine): refractive index 1.54 (at 589 nm, mean index, fibrous or scaly aggregate).", "Measured: size of the birefringence 0.008 (lizardite, at 589 nm)."], "ground_state": {"method": "r²SCAN+rVV10", "program": "dft", "energy_above_hull_meV_per_atom": 0, "magnetic_order": "none"}, "notes_on_the_results": {"notes": ["Every transition is moved up by 1.30 eV, which makes the least direct gap 6.28 eV, as in HSE06. That is also its band gap.", "The transition across r²SCAN+rVV10's least direct gap, at Γ, is allowed: its Kane energy 2|p|²/m is 1.83 eV, as a mean over polarisations (2.7 across c and 0.00 along c). That is summed over the 2 transitions within about 0.03 eV of the lowest.", "Some polarisation reaches 1 per μm at 6.30 eV, and at 7.39 eV all of them do, a spread of 1.09 eV. By axis, it is first reached at 6.30 eV across c and 7.39 eV along c.", "Up to 13 eV, the mean ε₂, smoothed, has peaks of 1.8 at 11.2 eV and 2.5 at 12.3 eV."]}, "run_times": {"this_property": ["HSE06 single point with band energies (18 atoms, 48 k-points, bands at 2 k-points): 21 s on 16 vCPUs (AMD EPYC).", "r²SCAN+rVV10 single point with independent-particle optics, 2 runs (18 atoms, 108 k-points): 18 s (1 k-point for the optics, 30 empty bands) and 6.1 min (44 empty bands) on 4 vCPUs (AMD EPYC).", "Together these used 31 vCPU-minutes."]}}